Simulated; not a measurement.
{"formula": "Sr2SnO2S2", "space_group": "C2/m", "property": "phonon spectrum", "method": {"name": "harmonic phonons by finite displacements in r²SCAN", "program": "The DFT code for the forces and phonopy 4.13 for the interpolation, with our own scripts for the force constants and sums", "known_error": "In our tests of r²SCAN on insulators without moments, the highest optical frequency at Γ, without any longitudinal shift, was typically 1.3% from the measured one (91 crystals) and the entropy at 298 K 1.2% (62), with nine in ten within about 6 and 4%, but one soft polar mode was 30% too low."}, "notes": ["The force constants are from frozen waves at 6 distinct wavevectors, on a superlattice that is at least 7 Å across.", "The LO–TO splitting is from Born charges and ε∞ found by perturbation theory with r²SCAN.", "The optical frequencies at Γ are without the shift of the longitudinal modes.", "On a superlattice under 10 Å across the displacements may be off by 5% or more, since it has few of the long waves on which they rest.", "The sums over the modes are given whether or not the crystal survives to each temperature, and leave out anharmonicity and thermal expansion.", "An instability between the calculated wavevectors could be missed, as could a weak one to a uniform strain.", "The Debye temperature is that of a Debye spectrum with the same mean frequency, and can lie far from the usual one, which rests on the sound waves.", "The dispersion's lines are in the reciprocal axes of the conventional cell, and run from Γ up to the wave that doubles the primitive cell. A point with * is interpolated, which is least sure for the lowest branches, and can make a real mode imaginary. At ζ = 0 the longitudinal modes have their shift for that direction. On a superlattice under 10 Å across, a low mode with * can be off by half or more, as one was in our test of HfVGe.", "Wavevectors q are in the reciprocal axes of the conventional cell.", "The values leave out spin–orbit coupling.", "The remaining notes are on the crystal's structure and ground state.", "The gap in r²SCAN is typically 20 to 30% too narrow, by our tests."], "structure": {"cell": {"a": 12.135, "b": 3.831, "c": 7.023, "beta": 121.19}, "sites": [["Sr", "4i", 0.1881, 0, 0.7279], ["Sn", "2a", 0, 0, 0], ["O", "4i", 0.1811, 0, 0.075], ["S", "4i", 0.4455, 0, 0.7004]], "relaxed_in": "r²SCAN", "starting_structure": "a calculated one from the Alexandria database"}, "values": {"has_imaginary_modes": false, "highest_frequency_cm-1": 671, "optical_frequencies_at_gamma_cm-1": [82, 105, 109, 138, 149, 151, 159, 163, 169, 221, 225, 268, 333, 347, 355, 362, 594, 609], "highest_longitudinal_frequency_at_gamma_cm-1": 671, "frequencies_at_zone_boundary_cm-1": {"q = (0, 0, 1/2)": [46, 60, 80, 90, 98, 105, 118, 137, 150, 154, 165, 169, 226, 268, 284, 334, 347, 355, 425, 608, 615], "q = (1, 0, 1/2)": [47, 56, 75, 79, 95, 122, 135, 141, 152, 158, 168, 169, 229, 249, 278, 342, 342, 359, 366, 581, 658], "q = (1, 0, 0)": [60, 68, 73, 75, 105, 105, 148, 149, 156, 156, 161, 165, 229, 250, 271, 342, 350, 357, 359, 610, 655], "q = (1/2, 1/2, 0)": [63, 84, 104, 114, 116, 125, 145, 161, 175, 177, 193, 195, 215, 250, 256, 319, 334, 388, 403, 558, 616], "q = (1/2, 1/2, 1/2)": [66, 86, 94, 108, 109, 134, 151, 159, 170, 180, 199, 214, 227, 228, 243, 321, 335, 387, 401, 556, 615]}, "dispersion_cm-1": {"(ζ, 0, 0)": {"ζ = 0": [0, 0, 0, 82, 105, 109, 142, 151, 159, 163, 169, 186, 222, 247, 268, 333, 347, 355, 365, 594, 670], "ζ = 1/4*": [18, 21, 37, 81, 104, 106, 142, 151, 159, 163, 167, 186, 224, 247, 269, 334, 346, 356, 365, 596, 667], "ζ = 1/2*": [39, 39, 68, 80, 98, 106, 136, 150, 157, 163, 163, 183, 226, 247, 271, 337, 344, 358, 364, 603, 662], "ζ = 3/4*": [53, 59, 75, 76, 106, 107, 133, 150, 156, 160, 164, 172, 229, 249, 271, 342, 344, 359, 361, 608, 656], "ζ = 1": [60, 68, 73, 75, 105, 105, 148, 149, 156, 156, 161, 165, 229, 250, 271, 342, 350, 357, 359, 610, 655]}, "(0, ζ, 0)": {"ζ = 0": [0, 0, 0, 95, 105, 109, 138, 149, 151, 159, 169, 221, 225, 266, 268, 333, 355, 362, 430, 594, 609], "ζ = 1/4*": [49, 57, 90, 112, 118, 127, 133, 157, 159, 166, 182, 204, 208, 248, 277, 324, 342, 375, 425, 577, 608], "ζ = 1/2*": [67, 88, 94, 112, 119, 133, 147, 153, 164, 190, 195, 195, 214, 243, 261, 322, 331, 385, 406, 556, 616], "ζ = 3/4*": [63, 85, 95, 98, 114, 138, 144, 152, 152, 175, 179, 213, 220, 222, 259, 333, 335, 379, 385, 577, 639], "ζ = 1": [60, 68, 73, 75, 105, 105, 148, 149, 156, 156, 161, 165, 229, 250, 271, 342, 350, 357, 359, 610, 655]}, "(0, 0, ζ)": {"ζ = 0": [0, 0, 0, 82, 105, 109, 140, 151, 157, 159, 163, 169, 222, 268, 284, 333, 347, 355, 427, 594, 617], "ζ = 1/8*": [17, 21, 33, 81, 105, 108, 140, 147, 152, 158, 164, 173, 222, 268, 283, 333, 347, 355, 426, 595, 617], "ζ = 1/4*": [32, 40, 62, 81, 105, 106, 130, 145, 146, 156, 165, 175, 224, 269, 283, 333, 347, 355, 426, 600, 617], "ζ = 3/8*": [42, 54, 80, 82, 101, 106, 120, 140, 149, 154, 165, 172, 226, 269, 283, 334, 347, 355, 425, 605, 616], "ζ = 1/2": [46, 60, 80, 90, 98, 105, 118, 137, 150, 154, 165, 169, 226, 268, 284, 334, 347, 355, 425, 608, 615]}}, "density_of_states": {"bin_width_cm-1": 40, "percent_of_modes": [1, 8, 16, 16, 13, 10, 8, 0, 10, 6, 2, 0, 0, 1, 3, 4, 1]}, "mean_frequency_cm-1": 234, "mean_frequency_by_element_cm-1": {"Sr": 131, "Sn": 157, "O": 410, "S": 200}, "debye_temperature_of_the_mean_frequency_K": 450, "widest_gap_cm-1": 122, "branch_groups": [{"branches": 15, "range_cm-1": [0, 284], "kinetic_energy_percent": {"Sr": 39, "S": 38, "Sn": 19}}, {"branches": 4, "range_cm-1": [319, 433], "kinetic_energy_percent": {"O": 88}}, {"branches": 2, "range_cm-1": [555, 671], "kinetic_energy_percent": {"O": 91}}], "zero_point_energy_meV_per_atom": 43.6, "vibrational_free_energy_meV_per_atom": {"50 K": 43, "100 K": 40, "200 K": 24, "298 K": -1, "600 K": -118, "1000 K": -332}, "vibrational_entropy_J_per_K_mol_atoms": {"50 K": 2.8, "100 K": 9.2, "200 K": 20.4, "298 K": 28.7, "600 K": 44.9, "1000 K": 57.4}, "isochoric_heat_capacity_J_per_K_mol_atoms": {"50 K": 5.8, "100 K": 12.8, "200 K": 19.4, "298 K": 21.9, "600 K": 24.1, "1000 K": 24.6}, "isochoric_specific_heat_at_298_K_J_per_g_K": 0.393, "mean_on_site_force_constant_N_per_m": {"Sr": 108, "Sn": 286, "O": 178, "S": 84}, "rms_displacement_along_one_axis_at_298_K_Å": {"Sr": 0.094, "Sn": 0.087, "O": 0.092, "S": 0.098}, "rms_displacement_along_one_axis_at_0_K_Å": {"Sr": 0.042, "Sn": 0.037, "O": 0.057, "S": 0.055}, "rms_displacement_by_axis_at_298_K_Å": {"Sr": {"a": 0.104, "b": 0.089, "c": 0.095}, "Sn": {"a": 0.069, "b": 0.092, "c": 0.094}, "O": {"a": 0.078, "b": 0.095, "c": 0.1}, "S": {"a": 0.109, "b": 0.097, "c": 0.09}}}, "ground_state": {"method": "r²SCAN", "program": "dft", "energy_above_hull_meV_per_atom": 65, "magnetic_order": "none"}, "notes_on_the_results": {"notes": ["The zone's boundary is listed only where a wave doubles the cell. The softest mode there has 47% of its kinetic energy on Sn, 36% on Sr and 11% on S, and moves the atoms mostly along b. Sn moves furthest."]}, "run_times": {"this_property": ["r²SCAN single point, 65 runs: from 11 s (7 atoms, 128 k-points) to 33 s (14 atoms, 64 k-points) on 4 vCPUs (AMD EPYC), summing to 23 min.", "r²SCAN DFPT permittivity and Born charges with their ground state (7 atoms, 72 k-points, further k-points of its own for the field's response): 13 s on 16 vCPUs (AMD EPYC).", "phonopy, phonon spectrum and thermal properties from given force constants (7 atoms): 3 s on 4 vCPUs (Intel Xeon).", "phonopy, phonon density of states from given force constants (7 atoms): 2 s on 4 vCPUs (AMD EPYC).", "phonopy, phonon dispersion from given force constants (7 atoms): 1 s on 4 vCPUs (Intel Xeon).", "Together these used 97 vCPU-minutes."]}}